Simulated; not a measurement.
{"formula": "Tl2MgHgI6", "space_group": "R3", "property": "relaxed structure and formation energy", "method": {"name": "r²SCAN+rVV10", "program": "our DFT code"}, "notes": ["DFT took every step of the relaxation. No distortion of lower symmetry was looked for, except any that an order of spins or orbitals brings, so the crystal may be unstable against one.", "The values with spin–orbit coupling rest on a further run, with no atom moved. All the others leave it out. In our tests on six compounds, our DFT code and VASP differed by 0.01 eV per atom on average in the coupling's effect on the formation energy.", "The hull is built from a list of measured and predicted phases of these elements, in the same method. Most of those were relaxed by a learned potential and then loosely by DFT, which in a few left the potential's cell as it was.", "Without spin–orbit coupling, which lowers free atoms of Tl, Pb, Bi and Po, the cohesive energy is too high.", "A label such as Tl1 counts that element's sites, in the structure's order.", "Our list of phases has no other structure of this formula, so none was compared.", "Without spin–orbit coupling, the gap in r²SCAN+rVV10 of a halide of Tl or Pb is typically about 10% too narrow.", "With spin–orbit coupling a gap in r²SCAN+rVV10 is usually too narrow, so it needn't be nearer the real one than the gap without."], "caution": "Some of these results are doubtful; see the notes after them.", "structure": {"cell": {"a": 8.237, "c": 19.998}, "sites": [["Tl", "3a", 0, 0, 0], ["Tl", "3a", 0, 0, 0.4655], ["Mg", "3a", 0, 0, 0.7208], ["Hg", "3a", 0, 0, 0.2702], ["I", "9b", 0.0001, 0.5873, 0.4488], ["I", "9b", 0.0926, 0.3711, 0.2758]], "relaxed_in": "r²SCAN+rVV10", "before_relaxation": {"source": "a calculated one from the Alexandria database", "space_group": "P1", "cell": {"a": 8.252, "b": 8.257, "c": 9.187, "alpha": 90.54, "beta": 116.42, "gamma": 119.63}, "sites": [["Tl", "1a", 0, 0, 0], ["Tl", "1a", 0.0452, 0.5214, 0.5707], ["Mg", "1a", 0.5924, 0.3, 0.8937], ["Hg", "1a", 0.4548, 0.7282, 0.1839], ["I", "1a", 0.0959, 0.6503, 0.2007], ["I", "1a", 0.1693, 0.9676, 0.734], ["I", "1a", 0.5325, 0.5684, 0.7361], ["I", "1a", 0.5486, 0.4454, 0.1957], ["I", "1a", 0.7496, 0.1012, 0.1971], ["I", "1a", 0.7713, 0.2057, 0.7395]]}}, "values": {"formation_energy_eV_per_atom": -0.683, "energy_above_hull_meV_per_atom": 86, "cohesive_energy_eV_per_atom": 2.28, "band_gap_eV": 1.63, "gap_is_direct": false, "least_direct_gap_eV": 1.69, "density_g_per_cm3": 5.91, "volume_Å3_per_atom": 39.17, "magnetic_order": "none", "formation_energy_with_spin_orbit_eV_per_atom": -0.643, "band_gap_with_spin_orbit_eV": 1.42, "least_direct_gap_with_spin_orbit_eV": 1.62, "dimensions_of_bonding": 3, "is_polar": true, "nearest_neighbours_Å": {"Hg–I": 2.76, "Mg–I": 2.77, "Tl–I": 3.39}, "neighbours": {"Tl1": "6 I (3 at 3.39 and 3 at 3.56 Å)", "Tl2": "6 I (3 at 3.42 and 3 at 3.64 Å)", "Mg": "6 I (3 at 2.77 and 3 at 3.16 Å) [MgI₆ octahedron, uneven bonds, angles 76 to 102°]", "Hg": "3 I at 2.76 Å [HgI₃ trigonal plane]", "I1": "1 Mg at 2.77 Å and 2 Tl at 3.39 and 3.42 Å", "I2": "1 Hg at 2.76 Å, 1 Mg at 3.16 Å and 2 Tl at 3.56 and 3.64 Å"}, "shortest_distances_of_other_pairs_Å": {"Tl–Hg": 3.91}, "lowest_mixture_of_other_formulas": [{"formula": "Tl4HgI6", "space_group": "P4/mnc", "share_of_atoms": 0.55, "formation_energy_eV_per_atom": -0.641, "structure_is_from": "the Materials Project"}, {"formula": "MgI2", "space_group": "P-3m1", "share_of_atoms": 0.3, "formation_energy_eV_per_atom": -1.223, "structure_is_from": "the Materials Project"}, {"formula": "HgI2", "space_group": "Cmc2_1", "share_of_atoms": 0.15, "formation_energy_eV_per_atom": -0.332, "structure_is_from": "the Materials Project"}], "energy_above_that_mixture_meV_per_atom": 86, "lower_form_from_a_second_start": {"space_group": "P1", "cell": {"a": 6.843, "b": 7.791, "c": 8.733, "alpha": 88.53, "beta": 78.48, "gamma": 65.19}, "sites": [["Tl", "1a", 0, 0, 0], ["Tl", "1a", 0.1479, 0.2905, 0.4745], ["Mg", "1a", 0.6377, 0.7312, 0.3066], ["Hg", "1a", 0.7955, 0.863, 0.6891], ["I", "1a", 0.0168, 0.5571, 0.8427], ["I", "1a", 0.0245, 0.7484, 0.3394], ["I", "1a", 0.4063, 0.8353, 0.619], ["I", "1a", 0.4519, 0.0119, 0.1213], ["I", "1a", 0.7003, 0.2368, 0.724], ["I", "1a", 0.7108, 0.3674, 0.2679]]}}, "notes_on_the_results": {"notes": ["The crystal's relaxation began in space group P1 with 10 atoms in the primitive cell, and ended within 0.03 Å of the higher symmetry of space group R3.", "Through its 6 I, Tl1 shares edges with 3 Mg, and corners with 6 Tl (Tl–I–Tl 106 to 120°) and 3 Hg. Through its 6 I, Tl2 shares a face with 1 Mg, and corners with 6 Tl (Tl–I–Tl 106 to 120°), 3 Mg and 3 Hg. Through its 6 I, Mg shares a face with 1 Tl, edges with 3 Tl, and corners with 3 Tl and 3 Hg. Through its 3 I, Hg shares corners with 6 Tl and 3 Mg.", "Started from a learned potential's guess instead, DFT relaxes the crystal into another form, with space group P1 and 41.32 Å³ per atom, which is 26 meV per atom lower, and which the energy above the hull doesn't count.", "Neighbours in that form: Tl1 has 7 I at 3.36 to 3.74 Å and 1 Hg at 3.66 Å. Tl2 has 7 I (6 at 3.53 to 3.63 and 1 at 4.19 Å) [1 more I at 4.60 Å]. Mg has 4 I at 2.68 to 2.81 Å [MgI₄ tetrahedron, angles 98 to 126°]. Hg has 4 I (2 at 2.72, 1 at 2.94 and 1 at 3.10 Å) and 1 Tl at 3.66 Å [HgI₄, with angles of 89 to 133°]. I1 and I5 have 1 Hg at 2.72 Å and 2 Tl at 3.46 to 3.70 Å. I2 and I3 have 1 Mg at 2.78 to 2.81 Å, 1 Hg at 2.94 to 3.10 Å and 2 Tl at 3.50 to 3.74 Å. I4 has 1 Mg at 2.71 Å and 3 Tl (1 at 3.50, 1 at 3.54 and 1 at 3.65 Å). I6 has 1 Mg at 2.68 Å and 3 Tl (1 at 3.36, 1 at 3.63 and 1 at 4.19 Å). The shortest Mg–Hg distance is 3.99 Å.", "The other values and the later notes are of the crystal, and not of that form.", "The formation energy is relative to hcp Tl, hcp Mg, solid Hg and solid I₂.", "No moments survive from a start with parallel spins.", "The band gap is indirect, from a point near k = (0.07, 0.2, 0.27) to the zone-boundary point k = (0, 0, 1.5). The least direct gap lies at the zone-boundary point k = (0, 0, 1.5). Here k is in the reciprocal axes of the conventional cell."], "on_the_method": {"known_error": "On compounds with a large volume per atom in our tests, it missed measured formation enthalpies by 0.06 eV per atom and volumes by 1.7% on average. Its competing phases and elements may have used any of our builds. Put on one zero, their energies agreed within 0.13 meV per atom in nine of ten, but about one magnetic run in fifty ended in another state."}}, "run_times": {"relaxation_and_ground_state": ["The learned potential PET-MAD, first guess at the structure, which DFT may not use (10 atoms): 23 s on 4 vCPUs (AMD EPYC).", "Our DFT code, r²SCAN+rVV10 single point, 2 runs (10 atoms, spin-polarised): 14 s (24 k-points) and 15 s (3×3×3 k-mesh) on 16 vCPUs (Intel Xeon).", "Our DFT code, r²SCAN+rVV10 single point (10 atoms, 3×3×3 k-mesh): 19 s on 4 vCPUs (Intel Xeon).", "Our DFT code, r²SCAN+rVV10 relaxation, 6 runs (10 atoms): from 11 s (3×3×3 k-mesh, 2 steps) to 32 s (5×5×5 k-mesh, 2 steps) on 16 vCPUs (Intel Xeon), summing to 2.5 min.", "Our DFT code, r²SCAN+rVV10 single point with band energies, 3 runs (10 atoms, 3×3×3 k-mesh): from 14 s (bands at 45 k-points) to 30 s (bands at 119 k-points) on 16 vCPUs (Intel Xeon), summing to 63 s.", "Our DFT code, r²SCAN+rVV10+SOC single point with band energies, 2 runs (10 atoms, 3×3×3 k-mesh): 34 s (with a search for the band edges over many further k-points) and 45 s (bands at 14 k-points) on 16 vCPUs (Intel Xeon).", "Together these used 88 vCPU-minutes."]}}